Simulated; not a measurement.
{"step": "cyclo[CH2CH2CH2CHCH]* → cyclo[CH2CH2CHCHCH]* + H*", "face": "γ-TiAl(110)", "about": "Part of a network of reactions for the thermal atomic layer deposition of TiAl on itself. The slab was cut from the crystal at rev-vdW-DF2's lattice (a = 2.808, c = 4.064 Å), and is 8.4 Å thick, with its lowest 57% of atoms held and Al outermost. Its indices are those of the usual four-atom cell, whose a is √2 times that one. In rev-vdW-DF2 it had the lowest surface energy, by only 1 to 3%, of 8 endings of 5 low-index faces that aren't polar, each in its smallest cell, at chemical potentials midway between those of the film's equilibria with its two neighbouring solids. In rev-vdW-DF2's tests of this slab with Cl, CO and an adatom, a finer k-mesh than the energies' moved an energy of adsorption by up to 0.02 eV (1.3%), a wider cell (where the site was the same) by 0.02 eV (1.4%), and more held layers by 0.09 eV (6.0%), where the percentages are of those energies' mean size. The film is taken to be this form of the crystal, though it may grow in another, or be amorphous. The clean slab has no moment in rev-vdW-DF2, but r²SCAN+rVV10 has a magnetic state that is 5 meV an atom lower, which isn't used.", "method": "Plane-wave PAW DFT in our DFT code. rev-vdW-DF2 made the structures and vibrations, from starts that learned potentials proposed, and r²SCAN+rVV10, optB88-vdW and RPBE are single points on those structures. optB88-vdW is close kin to rev-vdW-DF2, so their agreement shows little, and RPBE has no dispersion, so it binds large fragments too weakly. A star marks what is adsorbed. Each fragment is alone in its cell on a clean face, where a film that grows is crowded and rough. Energies are electronic, with no zero-point energy unless they say so. The slab is Al48Ti36, with its lowest 48 atoms held, in a cell of 1.37 nm² by 25 Å, with a dipole correction. Its k-mesh is 2×2 shifted for structures and 3×3 for energies, which are extrapolated from a Gaussian smearing of 0.2 eV. Each energy had a search for lower electronic states. rev-vdW-DF2's also tested for a magnet, and the other methods have spin only where it found one. Wavenumbers are with the slab held still, so by the reduced mass the stretch of a bond to one of its atoms is too low, by up to about half where that atom is much the lighter. Reactants and products are each at their lowest found, and apart, from runs that aren't among those timed here. Free molecules and solids were relaxed in rev-vdW-DF2 too, in cells and meshes of their own, and each method has one cutoff for them and the slab. Atoms count as bonded within 1.22 times the sum of their covalent radii plus 0.1 Å, and hollows of different stacking aren't told apart.", "search": "The learned potential PET-MAD began 18 scans and 40 guesses with the bonds half made, and refined the lowest, which it also tried at 24 other places. Another learned potential climbed from 32 copies of the lowest tops. DFT tried 4 of the lowest paths, and a lower one may exist. Moves between sites and conformers are taken to be faster than the step. One calculator jumped between all these structures, which is the likely cause of any warning on its trajectory's energy.", "known_errors": ["Against 15 barriers of small molecules on Ru, Rh, Ir and NiAl, derived from measurements (three are those of functionals that match molecular beams, one of them RPBE), the mean absolute error was 0.41 eV (46% of the mean size) in rev-vdW-DF2, 0.50 (55%) in r²SCAN+rVV10, 0.35 (39%) in optB88-vdW and 0.16 (18%) in RPBE. On average rev-vdW-DF2 put the 7 from the gas 0.56 eV (77%) too low, the 5 splittings on the surface 0.29 eV (31%) too low and the 3 recombinations 0.28 eV (22%) too high. In rev-vdW-DF2, 29 differences between them of over 0.2 eV (0.87 on average) were 58% off, and 86% had the right sign. So rev-vdW-DF2 missed our pass mark (0.2 eV and 25%, with differences under 50% off and 85% right in sign). RPBE met it. Trends between faces are barely tested. No measured case had a halogen, a precursor or a large ligand, or was on Mo or a silicide.", "A random 162 steps were searched again on PET-MAD alone, about three times as hard and from another seed. In rev-vdW-DF2 its top was over 0.1 eV lower (about 14% of a typical barrier) in 24, and that much higher in 11. Only 10 of the lower ones were converged saddles that lead to the products, and those were at most 0.5 eV lower.", "As a test of the program alone, VASP made r²SCAN+rVV10 single points on the same structures for 1099 steps of smaller fragments without spin. Its barriers differed from our DFT code's by a mean 0.004 eV (0.6% of their mean size), and by at most 0.03."], "outcome": "The top is a saddle that was converged on DFT's forces, with a negative curvature along its mode. DFT relaxations from its two sides gave the structures before and after it. Those could stop at 0.05 eV/Å, so either may be a shelf and no true minimum.", "top_above_the_reactants_eV": {"rev-vdW-DF2": 1.15, "r²SCAN+rVV10": 1.25, "optB88-vdW": 1.19, "RPBE": 1.42, "range": "0.27 eV, 22% of their mean size (0.10 eV without RPBE)"}, "top_above_the_free_molecule_eV": {"rev-vdW-DF2": 0.61, "r²SCAN+rVV10": 0.67, "optB88-vdW": 0.59, "RPBE": 1.53, "range": "0.94 eV, 111% of their mean size (0.08 eV without RPBE)", "signs": "agree"}, "reaction_energy_eV": {"rev-vdW-DF2": -0.06, "r²SCAN+rVV10": -0.04, "optB88-vdW": -0.05, "RPBE": 0.21, "range": "0.27 eV, of values near zero (0.02 eV without RPBE)", "signs": "differ, but only by RPBE's"}, "rates": {"about": "By transition-state theory, at kT/h over the highest in free energy of the top and the two sides, with no tunnelling, diffusion or count of equivalent paths. Where two fragments meet, a constant is per site, and is to be multiplied by both coverages. The adsorbate's atoms vibrate harmonically on a rigid slab, with imaginary modes and those under 50 cm⁻¹ raised to that, which understates the entropy of what is loosely bound.", "°C": [200, 300, 400], "forward": {"rev-vdW-DF2_zero_point_change_to_the_top_eV": -0.2, "rev-vdW-DF2_prefactor_over_the_top_at_300_°C_per_s": "7.3e+11", "log10_rate_constant_per_s": {"rev-vdW-DF2": [1.7, 3.5, 4.8], "r²SCAN+rVV10": [0.7, 2.7, 4.1], "optB88-vdW": [1.3, 3.2, 4.5], "RPBE": [-1.2, 1.1, 2.8], "range": [2.9, 2.4, 2.0], "range_without_RPBE": [1.0, 0.8, 0.7]}}, "backward": {"rev-vdW-DF2_zero_point_change_to_the_top_eV": -0.06, "rev-vdW-DF2_prefactor_over_the_top_at_300_°C_per_s": "1.0e+13", "log10_rate_constant_per_s": {"rev-vdW-DF2": [0.7, 2.9, 4.4], "r²SCAN+rVV10": [-0.1, 2.2, 3.9], "optB88-vdW": [0.4, 2.7, 4.2], "RPBE": [0.7, 2.9, 4.4], "range": [0.8, 0.7, 0.5], "range_without_RPBE": [0.8, 0.7, 0.5]}}, "from_the_gas": {"about": "Of an ideal gas that is trapped at every collision, and then either leaves or takes this step, on 15 sites a nm².", "collisions_per_site_and_s_at_10_Pa": [9800.0, 8900.0, 8200.0], "log10_chance_per_collision": {"rev-vdW-DF2": [-9.3, -8.3, -7.5], "r²SCAN+rVV10": [-10.0, -8.9, -8.0], "optB88-vdW": [-9.1, -8.1, -7.4], "RPBE": [-19.0, -16.3, -14.4], "range": [9.9, 8.2, 7.0], "range_without_RPBE": [0.9, 0.8, 0.6]}}}, "in_rev-vdW-DF2": {"apart": {"cyclo[CH2CH2CH2CHCH]*": "no bond to the slab", "cyclo[CH2CH2CHCHCH]*": "C to 1 Al (×2)", "H*": "H to 1 Al and 2 Ti"}, "along_the_path": {"before": {"eV_against_the_top_on_the_structures_mesh": -1.11, "parting_C5–H6_Å": 1.1, "bonded": "no bond to the slab"}, "top": {"eV_against_the_top_on_the_structures_mesh": 0.0, "parting_C5–H6_Å": 1.61, "bonded": "C to 1 Al; H to 1 Al"}, "after": {"eV_against_the_top_on_the_structures_mesh": -1.25, "parting_C5–H6_Å": 2.78, "bonded": "C to 1 Al (×2); H to 2 Ti"}}, "at_the_top": {"bonds_to_the_slab_Å": {"C1–Al(s)": [2.22], "H6–Al(s)": [1.85]}, "own_bonds_Å": {"C1–C3": 1.42, "C3–C5": 1.4, "C5–C8": 1.52, "C1–C11": 1.53, "C8–C11": 1.55}, "bader_charge_e": -0.86, "bader_charges_e": {"C1": -0.43, "C3": -0.04, "C5": -0.09, "C8": 0.03, "C11": 0.04}, "work_function_eV": {"clean": 4.29, "with_it": 3.97}, "largest_move_of_a_slab_atom_Å": 0.26, "wavenumbers_cm-1": "1106i 58 76 91 127 177 198 285 458 658 730 753 785 826 843 883 892 953 986 997 1025 1066 1101 1125 1179 1233 1252 1273 1366 1406 1431 1448 2851 2864 2927 2975 3014 3065 3084", "structure_Å": "C1 0.00 0.00 2.41; H2 0.99 0.39 2.67; C3 -1.14 0.83 2.58; H4 -1.13 1.92 2.51; C5 -2.32 0.08 2.60; H6 -2.47 0.07 0.99; H7 -3.28 0.50 2.88; C8 -1.96 -1.37 2.87; H9 -2.30 -2.03 2.04; H10 -2.44 -1.74 3.79; C11 -0.41 -1.37 2.96; H12 -0.08 -1.46 4.01; H13 0.04 -2.23 2.43; Al(s) 0.24 0.04 0.21; Al(s) -4.06 0.04 0.03"}}, "notes": ["In RPBE the reactant lies above the free molecule at this structure, so that method's rates here mean little.", "No barrier was sought between the gas and its adsorbed state."], "run_times": ["a search for a fragment's poses with the learned potential PET-MAD (97 atoms): 645 s on 16 vCPUs (AMD EPYC).", "a search for a step's saddles with the learned potential PET-MAD (97 atoms): 1,719 s on 16 vCPUs (Intel Xeon).", "rev-vdW-DF2 search for a saddle and its ends in our DFT code, with the learned potential PET-MAD choosing the steps, 2 runs (97 atoms): 707 to 1,592 s each on 16 vCPUs (AMD EPYC, Intel Xeon).", "rev-vdW-DF2 relaxation of a slab in our DFT code (84 atoms): 24 s on 16 vCPUs (AMD EPYC).", "rev-vdW-DF2 single point on a slab in our DFT code, with a search for lower electronic states, 3 runs (84 to 97 atoms): 22 to 632 s each on 16 vCPUs (AMD EPYC).", "r²SCAN+rVV10 single point on a slab in our DFT code, with a search for lower electronic states, 2 runs (84 to 97 atoms): 85 to 418 s each on 16 vCPUs (AMD EPYC, Intel Xeon).", "optB88-vdW single point on a slab in our DFT code, with a search for lower electronic states, 2 runs (84 to 97 atoms): 35 to 120 s each on 16 vCPUs (AMD EPYC, Intel Xeon).", "RPBE single point on a slab in our DFT code, with a search for lower electronic states, 2 runs (84 to 97 atoms): 26 to 36 s each on 16 vCPUs (AMD EPYC).", "searches for saddles and their ends with a learned potential, and not DFT (97 atoms): 28 s on one shared H100.", "rev-vdW-DF2 force constants of an adsorbate by finite differences in our DFT code, 3 runs (97 atoms): 405 to 663 s each on 16 vCPUs (AMD EPYC, Intel Xeon)."]}